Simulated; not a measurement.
{"formula": "PbPtTeO6", "space_group": "P-31c", "property": "effective masses", "method": {"name": "r²SCAN without spin–orbit coupling or phonons, as the bare bands' conductivity masses, averaged over each edge's carriers at 300 K", "program": "The DFT code and BoltzTraP2 26.3.1", "known_error": "We have no test on the edges of a gap that may lie between d levels, whose masses depend strongly on the functional."}, "notes": ["A carrier's mass is the harmonic mean over directions.", "The distance to the next band is the least at one k-point, among the states within 0.1 eV of the edge.", "Spin–orbit coupling on its heavy atoms can change the masses markedly.", "Coordinates of k are in the reciprocal axes of the conventional cell.", "The remaining notes are on the crystal's structure and ground state.", "In our tests on compounds of Rh, Ir, Pd, Pt or Au with oxygen or a halogen, the gap in r²SCAN was typically 30 to 50% narrower than HSE06's, which may itself be too wide.", "With spin–orbit coupling a gap in r²SCAN is usually too narrow, so it needn't be nearer the real one than the gap without."], "structure": {"cell": {"a": 5.249, "c": 10.859}, "sites": [["Pb", "2b", 0, 0, 0], ["Pt", "2c", "1/3", "2/3", 0.25], ["Te", "2d", "2/3", "1/3", 0.25], ["O", "12i", 0.0091, 0.3742, 0.6505]], "relaxed_in": "r²SCAN", "starting_structure": "a calculated one from the Alexandria database"}, "values": {"electron_mass_mₑ": 1.6, "electron_masses_by_direction_mₑ": {"in the ab plane": 1.7, "along c": 1.5}, "electron_density_of_states_mass_mₑ": 5.4, "effective_density_of_conduction_states_at_300_K_per_cm3": 3.1e+20, "conduction_bottom_at": "near k = (0.39, 0.21, 0.28)", "distance_to_the_next_conduction_band_eV": 0.04, "hole_mass_mₑ": 2.5, "hole_masses_by_direction_mₑ": {"in the ab plane": 3.6, "along c": 1.5}, "hole_density_of_states_mass_mₑ": 5.6, "effective_density_of_valence_states_at_300_K_per_cm3": 3.3e+20, "valence_top_at": "near k = (0.66, −0.31, 0.27)", "distance_to_the_next_valence_band_eV": 0.03}, "ground_state": {"method": "r²SCAN", "program": "dft", "energy_above_hull_meV_per_atom": 0, "magnetic_order": "none"}, "run_times": {"this_property": ["r²SCAN single point with band energies, 2 runs (18 atoms, 48 k-points): 4 s (bands at 2 k-points) and 7 s (bands at 35 k-points) on 4 vCPUs (AMD EPYC).", "r²SCAN single point with band energies, 4 runs (18 atoms, 48 k-points): from 15 s (bands at 173 k-points) to 28 s (bands at 320 k-points) on 16 vCPUs (Intel Xeon), summing to 92 s.", "BoltzTraP2, band interpolation and Boltzmann transport (18 atoms, 6 bands, 431 irreducible k-points): 4 s on 4 vCPUs (AMD EPYC).", "Together these used 26 vCPU-minutes."]}}